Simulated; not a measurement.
{"material": "amorphous SiO₂/largely crystalline HfO₂ with an oxide layer of 75% Tc and 25% Be", "family": "dipole layers between amorphous silica and largely crystalline hafnia", "design": {"dopant": "Be", "codopant": "Tc", "share": 75}, "added_cations_1e14_per_cm2": {"Be": 1.81, "Tc": 5.44}, "method": "Learned potentials made this structure. NEP89 quenched the two films, and PET-MAD relaxed them, and then, with every mass set to 25 u, melted the middle of the stack at 5000 K, held it at 3200 K for 4.5 ps, cooled it to 1400 K in 9 ps and then to 100 K, and relaxed it. r²SCAN at 500 eV (PAW, Γ point, dipole correction) then relaxed it for up to 12 steps, towards 0.12 eV/Å. Atoms tagged 0 stayed where the potentials put them, and those tagged 2 moved as one body. The undoped stacks' and crystalline oxides' values were calculated beforehand in the DFT code, with the same PAW files. A threshold shift is the vacuum step of a blank, which is the same stack with a layer of HfO₂, less this stack's. In trials with Tc alone, no chain of bonds joined the silica to the hafnia in 8 of 11 cells. The shift of such a cell is that of two separate faces with the oxide between them, and not of a bonded gate stack.", "check_against_measurements": "This method missed its check: for six elements, differences between mean shifts were 0.32 V off, where 0.25 was allowed and predicting no change gives 0.44. That supports a large change's direction, and not its size. The other quantities are unchecked. No measured shift was compared for Be. No measured shift was compared for Tc.", "limits": "There is no silicon channel, gate metal or fixed charge, and the layer was put at the interface by hand. The potentials have no explicit long-range electrostatics. PET-MAD's energies favour large dipoles more than r²SCAN's do, so it probably exaggerates differences between layers. The slab's free faces can set its gap. The melt's height is fixed by an assumed volume for each oxide, which the added thickness mostly repeats.", "note": "This is one small glass. Its step scatters from glass to glass by 0.6 to 1.2 V, depending on the layer, so only the mean of many is a prediction. A state's shares are as the DFT code divides it among the atoms, and another division would give other shares.", "zero_of_the_shifts": "The blank only adds HfO₂ to HfO₂, which should shift nothing, yet its vacuum step lies 0.26 ± 0.05 V from that of the stack with no layer, for an unknown cause. So the zero of these shifts is unsure by about that much, and those from the blank were mostly more negative than the measured ones.", "r2SCAN": {"vacuum_step_hafnia_less_silica_eV": -1.565, "slab_gap_eV": 1.397, "highest_filled_state_shares": {"Si": 0.0, "O": 0.93, "Hf": 0.06, "Tc": 0.01, "Be": 0.0}, "lowest_empty_state_shares": {"Si": 0.01, "O": 0.48, "Hf": 0.01, "Tc": 0.5, "Be": 0.0}, "threshold_shift_V": -0.04, "largest_force_left_eV_per_angstrom": 0.125, "dopants": {"Be": {"effective_coordination_number": 3.16, "oxygen_bond_angstrom": 1.578, "share_of_its_oxygens_on_Si": 0.29, "share_of_its_oxygens_on_Hf": 0.57}, "Tc": {"effective_coordination_number": 3.82, "oxygen_bond_angstrom": 1.715, "share_of_its_oxygens_on_Si": 0.12, "share_of_its_oxygens_on_Hf": 0.33}}, "Si_O_Si_bridges": 45, "oxygens_on_one_Si": 6, "O_O_bonds": 0}, "structure_from_the_learned_potentials": {"cell_angstrom": [10.5, 10.5, 31.0], "elements": "Si Si O O Si O O Si O Si Si Si O O O O Si Si O O O O Si O O O O O Si O Si O O O O O Si O Si O Si O O O O O O O O O Si O Si Si Si Si O Si O O O O O Si Si O O O O O O Si O Hf O Hf O O O O O O O O O Hf O Hf Hf O O O O O O Hf Hf O Hf Hf O O O O O O Hf Hf O Hf Hf Hf O O Hf O Hf O O Hf O Hf O O Hf Hf O Hf O O O O O O Hf O O O O Hf O Hf O O O O O O Tc O O Tc O O Be Tc O O O O O O Be O O O O O Tc O Tc O Tc O O", "tags": "0110000100011010001011010101101001010110101110000001011100011110110101012221211111212112122112121111211222211121222122222222121122211122112211111111111111111111111111111111111", "positions_angstrom": [[4.136, 7.156, 6.317], [6.609, 9.025, 12.132], [5.993, 10.413, 11.441], [8.192, 3.64, 8.635], [0.783, 10.255, 5.969], [3.46, 0.611, 9.001], [5.888, 6.121, 8.535], [4.658, 6.847, 11.97], [10.328, 5.417, 7.914], [1.398, 2.364, 6.462], [1.23, 7.497, 5.888], [6.984, 4.72, 12.61], [5.373, 8.116, 12.696], [1.045, 3.868, 6.038], [2.501, 2.739, 9.936], [9.166, 0.664, 8.834], [3.33, 0.616, 7.393], [4.938, 7.411, 8.932], [5.615, 5.542, 12.201], [4.761, 0.127, 6.854], [5.179, 1.603, 13.184], [6.617, 3.679, 13.821], [5.347, 4.935, 7.513], [3.359, 0.684, 11.513], [4.253, 4.158, 8.422], [8.068, 5.715, 13.194], [7.31, 9.97, 7.07], [1.37, 6.401, 9.893], [8.908, 7.232, 10.785], [4.71, 5.647, 6.198], [8.618, 4.015, 10.159], [0.608, 2.029, 7.843], [0.932, 1.259, 5.333], [0.941, 0.77, 10.152], [3.703, 7.352, 7.876], [3.457, 4.871, 10.715], [5.804, 9.42, 7.138], [4.983, 2.512, 10.637], [6.225, 2.2, 14.244], [8.168, 1.87, 6.688], [10.37, 1.668, 9.28], [9.794, 10.191, 6.565], [7.517, 8.131, 11.073], [7.465, 9.361, 13.5], [3.042, 6.688, 12.282], [0.265, 6.257, 5.444], [1.03, 7.616, 7.517], [5.348, 8.243, 6.07], [2.071, 10.156, 6.987], [5.714, 8.797, 8.642], [7.937, 3.423, 7.062], [9.885, 2.931, 10.224], [8.584, 0.428, 7.312], [2.511, 1.139, 10.202], [3.898, 3.558, 9.903], [2.194, 5.799, 11.162], [6.418, 3.913, 6.885], [10.377, 4.962, 6.351], [2.784, 7.264, 5.46], [4.54, 7.359, 10.442], [9.778, 7.392, 12.115], [8.822, 5.622, 10.346], [7.471, 1.224, 14.524], [0.256, 6.779, 8.682], [4.927, 1.163, 11.645], [7.532, 3.761, 11.365], [2.973, 2.084, 6.764], [9.636, 7.726, 9.388], [0.846, 8.879, 5.118], [1.112, 4.902, 12.012], [8.918, 4.305, 6.107], [8.041, 10.222, 14.758], [3.496, 0.344, 25.818], [10.116, 7.341, 24.355], [5.982, 2.092, 24.055], [5.907, 3.705, 20.552], [5.98, 5.591, 24.062], [4.636, 7.317, 22.082], [3.562, 5.141, 16.985], [7.344, 0.261, 21.932], [1.149, 5.243, 20.669], [5.705, 0.686, 18.166], [0.731, 9.09, 24.062], [9.099, 5.006, 16.434], [0.729, 5.592, 24.068], [8.614, 9.494, 18.253], [9.324, 7.291, 14.848], [2.203, 2.092, 25.447], [5.864, 0.387, 20.547], [8.745, 3.84, 25.823], [8.706, 2.097, 23.859], [7.333, 7.542, 21.885], [7.141, 9.229, 19.714], [3.458, 2.099, 23.863], [6.484, 5.648, 20.37], [10.116, 3.842, 24.352], [3.149, 1.908, 21.669], [9.699, 8.902, 20.026], [8.324, 5.653, 21.716], [8.578, 2.16, 21.753], [5.981, 9.091, 24.06], [2.041, 0.231, 22.126], [9.785, 3.995, 22.249], [3.457, 9.09, 23.866], [3.494, 3.841, 25.821], [8.703, 5.591, 23.866], [2.202, 5.59, 25.451], [3.14, 9.02, 21.735], [4.604, 9.217, 20.298], [0.509, 7.199, 20.544], [2.202, 9.09, 25.45], [0.702, 0.31, 20.453], [8.745, 0.344, 25.813], [8.743, 7.342, 25.825], [7.451, 9.09, 25.447], [9.91, 7.457, 22.264], [10.119, 0.342, 24.346], [6.304, 3.84, 25.873], [3.454, 5.591, 23.865], [7.453, 2.092, 25.443], [3.493, 7.341, 25.82], [4.869, 0.342, 24.348], [6.306, 0.344, 25.873], [1.054, 3.84, 25.879], [2.858, 5.275, 21.84], [7.451, 5.59, 25.45], [4.678, 2.041, 20.269], [8.563, 9.138, 21.726], [1.056, 0.343, 25.873], [1.053, 7.344, 25.882], [6.303, 7.342, 25.875], [1.688, 9.03, 20.25], [7.207, 2.04, 20.192], [4.628, 0.357, 22.212], [4.865, 3.841, 24.348], [8.705, 9.088, 23.865], [7.318, 3.81, 21.976], [9.553, 0.626, 18.979], [0.731, 2.093, 24.06], [4.866, 7.339, 24.349], [1.551, 8.641, 14.934], [5.853, 7.561, 20.515], [9.874, 0.346, 22.104], [4.538, 3.891, 22.116], [1.991, 6.78, 18.584], [1.095, 5.008, 14.884], [5.447, 2.267, 15.714], [2.123, 7.204, 21.904], [3.498, 5.991, 18.421], [8.904, 7.494, 17.71], [10.136, 2.478, 20.422], [5.123, 2.154, 17.477], [8.497, 4.012, 19.034], [1.656, 0.753, 15.598], [0.522, 3.84, 21.226], [9.251, 2.579, 18.514], [9.318, 6.157, 20.172], [4.827, 7.106, 18.54], [8.137, 1.968, 17.362], [2.618, 3.071, 13.657], [0.147, 2.997, 17.692], [3.47, 2.156, 17.596], [9.113, 6.784, 13.321], [5.733, 3.56, 18.283], [7.888, 9.71, 16.292], [10.37, 2.892, 13.639], [9.696, 10.298, 14.499], [3.774, 4.982, 19.871], [0.654, 9.919, 15.522], [0.088, 9.53, 17.113], [1.181, 3.944, 13.585], [6.867, 6.485, 16.059], [8.531, 6.563, 16.248], [1.915, 3.49, 22.045], [2.09, 1.56, 19.991]]}, "structure_after_r2SCAN": {"cell_angstrom": [10.5, 10.5, 31.0], "elements": "Si Si O O Si O O Si O Si Si Si O O O O Si Si O O O O Si O O O O O Si O Si O O O O O Si O Si O Si O O O O O O O O O Si O Si Si Si Si O Si O O O O O Si Si O O O O O O Si O Hf O Hf O O O O O O O O O Hf O Hf Hf O O O O O O Hf Hf O Hf Hf O O O O O O Hf Hf O Hf Hf Hf O O Hf O Hf O O Hf O Hf O O Hf Hf O Hf O O O O O O Hf O O O O Hf O Hf O O O O O O Tc O O Tc O O Be Tc O O O O O O Be O O O O O Tc O Tc O Tc O O", "tags": "0110000100011010001011010101101001010110101110000001011100011110110101012221211111212112122112121111211222211121222122222222121122211122112211111111111111111111111111111111111", "positions_angstrom": [[4.136, 7.156, 6.317], [6.555, 9.073, 11.918], [5.916, 10.428, 11.216], [8.192, 3.64, 8.635], [0.783, 10.255, 5.969], [3.46, 0.611, 9.001], [5.888, 6.121, 8.535], [4.62, 6.914, 11.937], [10.328, 5.417, 7.914], [1.398, 2.364, 6.462], [1.23, 7.497, 5.888], [6.943, 4.797, 12.525], [5.347, 8.205, 12.603], [1.045, 3.868, 6.038], [2.455, 2.741, 9.89], [9.166, 0.664, 8.834], [3.33, 0.616, 7.393], [4.938, 7.411, 8.932], [5.606, 5.635, 12.09], [4.761, 0.127, 6.854], [5.19, 1.612, 13.04], [6.48, 3.81, 13.728], [5.347, 4.935, 7.513], [3.312, 0.724, 11.496], [4.253, 4.158, 8.422], [8.047, 5.772, 13.123], [7.31, 9.97, 7.07], [1.333, 6.421, 9.918], [8.857, 7.26, 10.675], [4.71, 5.647, 6.198], [8.626, 4.024, 10.143], [0.608, 2.029, 7.843], [0.932, 1.259, 5.333], [0.916, 0.756, 10.141], [3.703, 7.352, 7.876], [3.393, 4.861, 10.718], [5.804, 9.42, 7.138], [4.95, 2.535, 10.557], [6.225, 2.282, 14.054], [8.168, 1.87, 6.688], [10.363, 1.672, 9.273], [9.794, 10.191, 6.565], [7.428, 8.101, 10.905], [7.488, 9.5, 13.181], [3.022, 6.708, 12.288], [0.265, 6.257, 5.444], [1.03, 7.616, 7.517], [5.348, 8.243, 6.07], [2.071, 10.156, 6.987], [5.714, 8.797, 8.642], [7.937, 3.423, 7.062], [9.882, 2.936, 10.226], [8.584, 0.428, 7.312], [2.476, 1.142, 10.172], [3.844, 3.57, 9.874], [2.166, 5.817, 11.178], [6.418, 3.913, 6.885], [10.377, 4.962, 6.351], [2.784, 7.264, 5.46], [4.44, 7.385, 10.408], [9.72, 7.489, 11.996], [8.836, 5.631, 10.312], [7.585, 1.428, 14.126], [0.256, 6.779, 8.682], [4.89, 1.177, 11.522], [7.509, 3.802, 11.325], [2.973, 2.084, 6.764], [9.597, 7.737, 9.292], [0.846, 8.879, 5.118], [1.082, 4.946, 12.067], [8.918, 4.305, 6.107], [8.076, 10.412, 14.367], [3.462, 0.516, 25.176], [10.082, 7.514, 23.712], [5.948, 2.264, 23.412], [5.937, 3.885, 19.919], [5.946, 5.763, 23.419], [4.569, 7.402, 21.436], [3.556, 5.402, 16.322], [7.317, 0.436, 21.378], [1.146, 5.431, 20.028], [5.553, 0.666, 17.746], [0.697, 9.262, 23.42], [8.237, 5.103, 15.998], [0.694, 5.764, 23.425], [8.556, 9.608, 17.751], [9.142, 7.458, 14.669], [2.169, 2.265, 24.804], [5.855, 0.529, 19.967], [8.71, 4.013, 25.181], [8.671, 2.269, 23.216], [7.297, 7.685, 21.297], [7.13, 9.407, 19.246], [3.424, 2.271, 23.22], [6.468, 5.816, 19.733], [10.082, 4.014, 23.709], [3.118, 2.111, 21.002], [9.686, 9.074, 19.433], [8.332, 5.82, 21.058], [8.553, 2.313, 21.134], [5.947, 9.263, 23.417], [2.005, 0.438, 21.47], [9.781, 4.173, 21.588], [3.422, 9.262, 23.223], [3.46, 4.013, 25.178], [8.668, 5.763, 23.224], [2.168, 5.762, 24.809], [3.081, 9.203, 21.101], [4.584, 9.359, 19.738], [0.498, 7.381, 19.902], [2.168, 9.262, 24.807], [0.67, 0.5, 19.793], [8.71, 0.516, 25.171], [8.709, 7.514, 25.182], [7.417, 9.262, 24.805], [9.875, 7.606, 21.621], [10.085, 0.514, 23.704], [6.269, 4.012, 25.23], [3.419, 5.763, 23.222], [7.419, 2.265, 24.801], [3.459, 7.513, 25.177], [4.835, 0.514, 23.706], [6.272, 0.516, 25.23], [1.019, 4.012, 25.236], [2.846, 5.487, 21.209], [7.417, 5.762, 24.807], [4.654, 2.226, 19.496], [8.519, 9.299, 21.127], [1.022, 0.515, 25.23], [1.019, 7.516, 25.24], [6.269, 7.514, 25.233], [1.675, 9.221, 19.592], [7.188, 2.155, 19.593], [4.587, 0.602, 21.564], [4.831, 4.013, 23.705], [8.671, 9.26, 23.222], [7.311, 3.974, 21.353], [9.581, 0.783, 18.233], [0.697, 2.266, 23.417], [4.832, 7.512, 23.706], [1.426, 8.467, 14.37], [5.836, 7.707, 19.928], [9.845, 0.505, 21.456], [4.515, 4.051, 21.433], [1.996, 7.016, 17.949], [0.78, 5.344, 14.896], [5.458, 2.209, 15.51], [2.075, 7.398, 21.284], [3.497, 6.22, 17.771], [8.15, 7.555, 17.312], [10.104, 2.588, 19.782], [4.966, 2.225, 17.238], [8.403, 4.157, 18.598], [1.683, 0.4, 15.464], [0.53, 4.045, 20.605], [9.154, 2.773, 17.931], [9.311, 6.358, 19.511], [4.829, 7.32, 17.917], [7.985, 2.194, 16.84], [2.649, 3.517, 14.032], [-0.026, 3.268, 17.03], [3.315, 2.272, 17.118], [9.073, 6.874, 13.19], [5.624, 3.769, 17.741], [7.837, 9.93, 15.882], [10.468, 2.958, 13.793], [9.745, 10.377, 14.16], [3.704, 5.194, 19.2], [0.592, 9.679, 15.146], [-0.068, 9.117, 16.656], [1.128, 4.172, 13.741], [6.362, 6.928, 15.277], [7.95, 6.729, 15.771], [1.901, 3.684, 21.416], [2.065, 1.757, 19.342]]}, "run_times": ["melt and quench of 2 cells with the learned potential PET-MAD, 64 runs (175 atoms): 2,237 to 7,540 s each on 4 vCPUs (AMD EPYC, Intel Xeon).", "r²SCAN relaxation, 126 runs (175 atoms): 213 to 1,659 s each on 16 vCPUs (AMD EPYC, Intel Xeon).", "HSE06 single point, 3 runs (175 atoms): 982 to 1,616 s each on 16 vCPUs (AMD EPYC, Intel Xeon)."]}